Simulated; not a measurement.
{"formula": "Co2HfAl", "space_group": "Fm-3m", "property": "surface energy and work function", "of": {"face": "(1 1 1)", "termination": "half a plane of Hf, with Co at 0.87 Å beneath it as cut"}, "method": {"name": "r²SCAN on a slab", "program": "dft", "known_error": "In our r²SCAN tests on four faces of Fe and Ni, work functions were 0.25 to 1.0 eV too low, and Fe's mean surface energy matched measurement; other magnets' are untested."}, "notes": ["The slab was started in the crystal's magnetic order, and no other was tried at the face.", "The surface stress is rough: in our test on one face of a metal, it went from 0.8 to 1.9 N/m with the mesh and the thickness.", "The moments are sizes, for each element's outermost atoms, however deep those lie. Each is within a sphere whose radius is about 0.4 of its atom's shortest bond, so a change in that bond at the face changes the value by that alone.", "The cut leaves half of one plane on each side, and a face that ends in a whole plane can have very different values.", "The slab is bare and stoichiometric. A learned potential (PET-OMat) chose its cut and starting positions, from which r²SCAN relaxed it. A reconstruction may have been missed, and no other thickness was tried.", "The values leave out spin–orbit coupling.", "The remaining notes are on the crystal's structure and ground state.", "r²SCAN can give a metal moments that are too large, or that the real one lacks, and can choose the wrong order."], "caution": "The crystal's structure or ground state is in some doubt; see the notes after the results.", "values": {"surface_energy_J_per_m2": 2.87, "work_function_eV": 3.17, "tensile_surface_stress_averaged_over_directions_N_per_m": 2.8, "outer_atoms_move_out_from_slab_middle_A": {"Hf": -0.1}, "moment_within_spheres_of_topmost_atoms_μB": {"Co": {"least": 0.7, "greatest": 1.66}}, "their_moment_within_spheres_in_the_crystal_μB": {"Co": 1.17}}, "structure": {"cell": {"a": 6.029}, "sites": [["Co", "8c", 0.25, 0.25, 0.25], ["Hf", "4a", 0, 0, 0], ["Al", "4b", 0.5, 0.5, 0.5]], "relaxed_in": "r²SCAN", "starting_structure": "a calculated one from the Materials Project", "slab": {"atoms": 48, "thickness_A": 10.4, "surface_cell": {"a": 4.31, "b": 14.62, "gamma": 90.0}}}, "ground_state": {"method": "r²SCAN", "program": "dft", "energy_above_hull_meV_per_atom": 0, "magnetic_order": "antiferromagnetic"}, "notes_on_the_results": {"notes": ["The cut breaks 25.4 Co–Hf (2.61 Å), 19.1 Co–Co (2.95 to 3.05 Å), 19.1 Hf–Al (2.95 to 3.05 Å) and 12.7 Co–Al (2.61 Å) bonds per nm², for the two new faces together.", "Another cut of this face gives 2.71 J/m², as the mean of its two sides.", "Another cut of this face gives 2.76 J/m², as the mean of its two sides.", "The remaining notes are on the crystal's structure and ground state.", "In its magnetic order, a distortion strains the crystal by up to 2.1%, which is averaged out in the structure that is given."]}, "run_times": {"this_property": ["The learned potential PET-OMat, first guess at the structure, which DFT may not use (8 atoms): 8 s on 4 vCPUs (Intel Xeon).", "The learned potential PET-OMat, screening and relaxations of candidate slabs, 3 runs (at most 96 atoms): from 27 s (1 face) to 77 s (8 faces) on 16 vCPUs, summing to 2.3 min.", "r²SCAN relaxation in a fixed cell, 6 runs (spin-polarised, cell with vacuum): from 60 s (24 atoms, 63 k-points, 4 steps) to 3.7 min (48 atoms, 27 k-points, 6 steps) on 16 vCPUs, summing to 9.9 min.", "r²SCAN single point, 8 runs (spin-polarised): from 12 s (8 atoms, 1,859 k-points) to 3.0 min (48 atoms, 52 k-points, cell with vacuum) on 16 vCPUs, summing to 11 min.", "r²SCAN single point, 3 runs (spin-polarised): from 1.7 min (8 atoms, 2,080 k-points) to 3.3 min (8 atoms, 1,976 k-points) on 4 vCPUs (Intel Xeon), summing to 6.8 min.", "Together these used 6.7 vCPU-hours.", "These runs were for 6 cuts of its faces together."]}}